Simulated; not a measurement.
{"step": "hfac* + O* → CF3C(O)CC(CF3)O* + OH*", "abbreviations": {"hfac": "hexafluoroacetylacetonate, C5HO2F6"}, "face": "Rh(111)", "about": "Part of a network of reactions for the thermal atomic layer deposition of Rh on itself. The slab was cut from the crystal at rev-vdW-DF2's lattice (a = 3.811 Å), and is 6.6 Å thick, with its lowest 50% of atoms held. In rev-vdW-DF2's tests of this slab with Cl, CO and an adatom, a finer k-mesh than the energies' moved an energy of adsorption by up to 0.01 eV (0.6%), a wider cell (where the site was the same) by 0.04 eV (2.1%), and more held layers by 0.06 eV (3.0%), where the percentages are of those energies' mean size. The clean slab has no moment in rev-vdW-DF2, but r²SCAN+rVV10 has a magnetic state that is 3 meV an atom lower, which isn't used.", "method": "Plane-wave PAW DFT in our DFT code. rev-vdW-DF2 made the structures and vibrations, from starts that learned potentials proposed, and r²SCAN+rVV10, optB88-vdW and RPBE are single points on those structures. optB88-vdW is close kin to rev-vdW-DF2, so their agreement shows little, and RPBE has no dispersion, so it binds large fragments too weakly. A star marks what is adsorbed. Each fragment is alone in its cell on a clean face, where a film that grows is crowded and rough. Energies are electronic, with no zero-point energy unless they say so. The slab is Rh100, with its lowest 50 atoms held, in a cell of 1.57 nm² by 25 Å, with a dipole correction. Its k-mesh is 2×2 shifted for structures and 3×3 for energies, which are extrapolated from a Gaussian smearing of 0.2 eV. Each energy had a search for lower electronic states. rev-vdW-DF2's also tested for a magnet, and the other methods have spin only where it found one. Wavenumbers are with the slab held still, so by the reduced mass the stretch of a bond to one of its atoms is too low, by up to about half where that atom is much the lighter. Reactants and products are each at their lowest found, and apart, from runs that aren't among those timed here. Atoms count as bonded within 1.22 times the sum of their covalent radii plus 0.1 Å, and hollows of different stacking aren't told apart.", "search": "The learned potential PET-MAD began 18 scans and 40 guesses with the bonds half made, and refined the lowest, which it also tried at 24 other places. Another learned potential climbed from 32 copies of the lowest tops. DFT tried 4 of the lowest paths, and a lower one may exist. Moves between sites and conformers are taken to be faster than the step. One calculator jumped between all these structures, which is the likely cause of any warning on its trajectory's energy.", "known_errors": ["Against 15 barriers of small molecules on Ru, Rh, Ir and NiAl, derived from measurements (three are those of functionals that match molecular beams, one of them RPBE), the mean absolute error was 0.41 eV (46% of the mean size) in rev-vdW-DF2, 0.50 (55%) in r²SCAN+rVV10, 0.35 (39%) in optB88-vdW and 0.16 (18%) in RPBE. On average rev-vdW-DF2 put the 7 from the gas 0.56 eV (77%) too low, the 5 splittings on the surface 0.29 eV (31%) too low and the 3 recombinations 0.28 eV (22%) too high. In rev-vdW-DF2, 29 differences between them of over 0.2 eV (0.87 on average) were 58% off, and 86% had the right sign. So rev-vdW-DF2 missed our pass mark (0.2 eV and 25%, with differences under 50% off and 85% right in sign). RPBE met it. Trends between faces are barely tested. No measured case had a halogen, a precursor or a large ligand, or was on Mo or a silicide.", "A random 162 steps were searched again on PET-MAD alone, about three times as hard and from another seed. In rev-vdW-DF2 its top was over 0.1 eV lower (about 14% of a typical barrier) in 24, and that much higher in 11. Only 10 of the lower ones were converged saddles that lead to the products, and those were at most 0.5 eV lower.", "As a test of the program alone, VASP made r²SCAN+rVV10 single points on the same structures for 1099 steps of smaller fragments without spin. Its barriers differed from our DFT code's by a mean 0.004 eV (0.6% of their mean size), and by at most 0.03."], "outcome": "The top is a saddle that was converged on DFT's forces, with a negative curvature along its mode. DFT relaxations from its two sides gave the structures before and after it. Those could stop at 0.05 eV/Å, so either may be a shelf and no true minimum.", "top_above_the_reactants_eV": {"rev-vdW-DF2": 1.44, "r²SCAN+rVV10": 1.65, "optB88-vdW": 1.42, "RPBE": 1.03, "range": "0.62 eV, 45% of their mean size (0.23 eV without RPBE)"}, "reaction_energy_eV": {"rev-vdW-DF2": 0.48, "r²SCAN+rVV10": 0.55, "optB88-vdW": 0.48, "RPBE": 0.15, "range": "0.40 eV, 96% of their mean size (0.07 eV without RPBE)", "signs": "agree"}, "rates": {"about": "By transition-state theory, at kT/h over the highest in free energy of the top and the two sides, with no tunnelling, diffusion or count of equivalent paths. Where two fragments meet, a constant is per site, and is to be multiplied by both coverages. The adsorbate's atoms vibrate harmonically on a rigid slab, with imaginary modes and those under 50 cm⁻¹ raised to that, which understates the entropy of what is loosely bound.", "°C": [200, 300, 400], "forward": {"rev-vdW-DF2_zero_point_change_to_the_top_eV": -0.14, "rev-vdW-DF2_prefactor_over_the_top_at_300_°C_per_s": "3.4e+13", "log10_rate_constant_per_s": {"rev-vdW-DF2": [-0.4, 2.1, 3.8], "r²SCAN+rVV10": [-2.6, 0.3, 2.3], "optB88-vdW": [-0.2, 2.2, 4.0], "RPBE": [3.9, 5.7, 6.9], "range": [6.5, 5.4, 4.6], "range_without_RPBE": [2.4, 1.9, 1.7]}}, "backward": {"rev-vdW-DF2_zero_point_change_to_the_top_eV": -0.12, "rev-vdW-DF2_prefactor_over_the_top_at_300_°C_per_s": "3.1e+12", "log10_rate_constant_per_s": {"rev-vdW-DF2": [3.5, 5.1, 6.2], "r²SCAN+rVV10": [2.1, 3.9, 5.2], "optB88-vdW": [3.7, 5.3, 6.3], "RPBE": [4.4, 5.8, 6.8], "range": [2.3, 1.9, 1.6], "range_without_RPBE": [1.6, 1.4, 1.1]}}}, "in_rev-vdW-DF2": {"apart": {"hfac*": "O to 1 Rh; C to 1 Rh (×3); O to 2 Rh", "O*": "O to 3 Rh", "OH*": "O to 3 Rh", "CF3C(O)CC(CF3)O*": "O to 1 Rh (×2); C to 2 Rh"}, "along_the_path": {"before": {"eV_against_the_top_on_the_structures_mesh": -0.66, "parting_C3–H4_Å": 1.1, "forming_H4–O15_Å": 2.11, "bonded": "O to 1 Rh (×2); C to 1 Rh (×2); O to 3 Rh"}, "top": {"eV_against_the_top_on_the_structures_mesh": 0.0, "parting_C3–H4_Å": 1.38, "forming_H4–O15_Å": 1.26, "bonded": "O to 1 Rh (×2); C to 1 Rh; O to 3 Rh"}, "after": {"eV_against_the_top_on_the_structures_mesh": -0.64, "parting_C3–H4_Å": 3.35, "forming_H4–O15_Å": 0.98, "bonded": "O to 1 Rh (×2); C to 1 Rh; O to 3 Rh"}}, "at_the_top": {"bonds_to_the_slab_Å": {"O1–Rh(s)": [2.11], "C3–Rh(s)": [2.11], "O6–Rh(s)": [2.1], "O15–Rh(s)": [2.04, 2.06, 2.32]}, "own_bonds_Å": {"O1–C2": 1.27, "C2–C3": 1.43, "C3–H4": 1.38, "C3–C5": 1.43, "C5–O6": 1.26, "C5–C7": 1.55, "C7–F8": 1.34, "C7–F9": 1.35, "C7–F10": 1.35, "C2–C11": 1.55, "C11–F12": 1.35, "C11–F13": 1.36, "C11–F14": 1.34}, "bader_charge_e": -1.3, "bader_charges_e": {"O1": -1.05, "C2": 0.83, "C3": -0.26, "C5": 0.86, "O6": -1.04, "C7": 1.78, "F8": -0.61, "F9": -0.61, "F10": -0.62, "C11": 1.77, "F12": -0.63, "F13": -0.63, "F14": -0.61, "O15": -0.86}, "work_function_eV": {"clean": 5.42, "with_it": 5.7}, "d_band_centre_of_the_bonded_atoms_when_clean_eV": -1.77, "largest_move_of_a_slab_atom_Å": 0.09, "wavenumbers_cm-1": "1307i 26 35 54 59 66 71 101 134 145 163 176 237 262 278 301 306 337 418 456 466 483 491 496 503 563 581 636 676 686 715 759 826 1041 1068 1090 1096 1119 1126 1141 1176 1236 1313 1413 1482", "structure_Å": "O1 0.00 0.00 2.16; C2 1.17 0.23 2.59; C3 2.37 -0.40 2.14; H4 2.25 -1.76 1.96; C5 3.66 -0.34 2.77; O6 4.76 -0.20 2.17; C7 3.85 -0.76 4.25; F8 4.62 0.11 4.91; F9 4.45 -1.97 4.28; F10 2.67 -0.87 4.89; C11 1.19 1.39 3.62; F12 2.45 1.78 3.95; F13 0.56 2.47 3.10; F14 0.55 1.04 4.75; O15 2.28 -2.92 1.46; Rh(s) -0.39 -0.09 0.09; Rh(s) 2.31 -0.04 0.06; Rh(s) 4.99 -0.06 0.08; Rh(s) 2.29 -4.76 0.05; Rh(s) 0.92 -2.44 0.00; Rh(s) 3.66 -2.45 0.00"}}, "notes": ["Whatever has over nine atoms other than H is in a wider cell than the rest. Each energy is taken against its own cell's clean slab."], "run_times": ["a search for a fragment's poses with the learned potential PET-MAD (114 atoms): 926 s on 16 vCPUs (AMD EPYC).", "a search for a step's saddles with the learned potential PET-MAD (115 atoms): 3,109 s on 16 vCPUs (Intel Xeon).", "rev-vdW-DF2 search for a saddle and its ends in our DFT code, with the learned potential PET-MAD choosing the steps, 2 runs (115 atoms): 1,181 to 1,837 s each on 16 vCPUs (AMD EPYC).", "rev-vdW-DF2 relaxation of a slab in our DFT code (100 atoms): 59 s on 16 vCPUs (AMD EPYC).", "rev-vdW-DF2 single point on a slab in our DFT code, with a search for lower electronic states, 3 runs (100 to 115 atoms): 37 to 1,114 s each on 16 vCPUs (AMD EPYC).", "r²SCAN+rVV10 single point on a slab in our DFT code, with a search for lower electronic states, 2 runs (100 to 115 atoms): 352 to 560 s each on 16 vCPUs (AMD EPYC, Intel Xeon).", "optB88-vdW single point on a slab in our DFT code, with a search for lower electronic states, 2 runs (100 to 115 atoms): 75 to 339 s each on 16 vCPUs (AMD EPYC, Intel Xeon).", "RPBE single point on a slab in our DFT code, with a search for lower electronic states, 2 runs (100 to 115 atoms): 57 to 127 s each on 16 vCPUs (AMD EPYC, Intel Xeon).", "searches for saddles and their ends with a learned potential, and not DFT (115 atoms): 19 s on one shared H100.", "rev-vdW-DF2 force constants of an adsorbate by finite differences in our DFT code, 3 runs (115 atoms): 1,051 to 1,389 s each on 16 vCPUs (AMD EPYC)."]}